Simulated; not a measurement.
{"formula": "Y4Fe3Ga16", "space_group": "P4/mmm", "property": "orbital make-up of the electronic states", "method": {"name": "r²SCAN, with Löwdin's projections of the states", "program": "our DFT code", "known_error": "In our tests on 61 crystals, our DFT code and VASP agreed within 0.05 eV on a centre and 1 point on a share nine times in ten, but another choice of orbitals often changes a share by 10 to 60% of itself, and typically moves a centre by 0.1 eV, or by 0.3 for an early metal's d and 0.7 for a metal's p."}, "notes": ["Our DFT code projects the states on free atoms' orbitals, made orthogonal by Löwdin's method, and our own script averages over energy, so counts and shares are approximate.", "A shell's centre is the mean energy of the middle 80% of its filled states, over all its element's atoms, and its marks are the means around their 10% and 90% points. Its count includes its share of the bonds, so a formally empty shell has one too.", "Energies are from the Fermi level, and states are counted down to −12 eV, or −17 for Y 4d, Ga 4s and Ga 4p. A shell may have gaps between its marks, so its centre is a mean and needn't be a level. Weight in a distant band can pull a mark far out, and the centre too.", "Densities of states are of both spins, and are converged to about 5%, except beside narrow peaks and in dips. Those at the Fermi level are averaged over about 0.1 eV, so beside a steep edge they take in its tail.", "The rest of the states lies in shells that aren't named, such as most elements' outer s, or in no orbital, as between the atoms. Most metals' empty p shells aren't projected on, so their neighbours' counts and shares take in part of that weight.", "The d shell of Y is wide enough to take in part of the neighbours' states, so its weight in the filled states and at the Fermi level can be too high.", "The remaining notes are on the crystal's structure and ground state.", "r²SCAN puts the magnetic metals Cr, Fe and Co too low in energy beside many of their compounds, so one that has been made can seem unstable, most of all where that element is among its competing phases.", "r²SCAN can give a metal moments that are too large, or that the real one lacks, and can choose the wrong order."], "caution": "The crystal's structure or ground state is in some doubt; see the notes after the results.", "structure": {"cell": {"a": 6.025, "c": 11.132}, "sites": [["Y", "4i", 0, 0.5, 0.1918], ["Fe", "1a", 0, 0, 0], ["Fe", "2e", 0, 0.5, 0.5], ["Ga", "2g", 0, 0, 0.2208], ["Ga", "2h", 0.5, 0.5, 0.1953], ["Ga", "4j", 0.2841, 0.2841, 0], ["Ga", "8r", 0.2487, 0.2487, 0.3838]], "relaxed_in": "r²SCAN", "starting_structure": "a calculated one from the Alexandria database"}, "values": {"filled_shells": {"Y 4d": {"electrons_per_atom": 2.4, "centre_eV": -2.82, "lower_mark_eV": -7.0, "upper_mark_eV": -0.6}, "Fe 3d": {"electrons_per_atom": 6.8, "centre_eV": -2.43, "lower_mark_eV": -4.0, "upper_mark_eV": -0.7}, "Ga 4s": {"electrons_per_atom": 1.1, "centre_eV": -6.56, "lower_mark_eV": -9.8, "upper_mark_eV": -2.8}, "Ga 4p": {"electrons_per_atom": 2.1, "centre_eV": -3.49, "lower_mark_eV": -8.2, "upper_mark_eV": -0.9}}, "states_at_the_fermi_level_per_eV_per_atom": 0.31, "mean_states_per_eV_per_atom_in_ranges_from_the_fermi_level": {"−1.5 to 0 eV": 0.46, "−0.3 to 0 eV": 0.34, "0 to 0.3 eV": 0.33, "0 to 1.5 eV": 0.41}, "shares_at_the_fermi_level_percent": {"Ga 4p": 36, "Fe 3d": 36, "Y 4d": 17, "Ga 4s": 8, "the rest": 4}, "states_at_the_fermi_level_per_eV_per_atom_of_its_element": {"Y 4d": 0.29, "Fe 3d": 0.84, "Ga 4s": 0.033, "Ga 4p": 0.16}}, "ground_state": {"method": "r²SCAN", "program": "our DFT code", "energy_above_hull_meV_per_atom": 10, "magnetic_order": "antiferromagnetic"}, "notes_on_the_results": {"notes": ["Within 1.5 eV of the Fermi level the density of states, per eV and atom and averaged over about 0.1 eV, is highest (0.81) at the lower end of that range. Within 1.5 eV of the Fermi level it is lowest (0.31) at the Fermi level.", "The remaining notes are on the crystal's structure and ground state.", "In its magnetic order, a distortion shifts atoms by up to 0.01 Å, which is averaged out in the structure that is given."]}, "run_times": {"this_property": ["Our DFT code, r²SCAN single point with density of states (46 atoms, 108 k-points, 363-point k-mesh for the density of states, spin-polarised): 7.9 min on 16 vCPUs (AMD EPYC)."]}}